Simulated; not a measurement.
{"material": "amorphous Si₁O₁.₂₂N₀.₅₂ on GaN", "family": "amorphous insulators on GaN and silicon carbide", "design": {"channel": "GaN", "host": "Si", "guest": null, "share": 0.1, "nitrogen": 0.3}, "what": "one periodic stack of amorphous Si₁O₁.₂₂N₀.₅₂ and GaN(0001), with two interfaces", "formula": "Ga120H18N146O62Si46", "method": "Quenched from the melt with the learned potential PET-MAD, and partly relaxed in r²SCAN with the channel's inner planes held. The barriers use this stack's line-up, HSE06 edges for the channel, and dielectric-dependent PBE0 edges for the vibrating glass. The channel is two mirrored halves, whose backs are capped with hydrogen and face each other across a gap.", "check_against_measurements": {"summary": "Barriers for holes were compared with 18 photoemission values from three groups, mostly of simple oxides on GaN. A change of insulator within one group's values was 0.63 eV off, against 1.03 eV for predicting no change, but among the metal oxides alone it was hardly better than predicting no change. Barriers for electrons failed the same check (1.6 eV off, no better than no change), and oxynitrides, the interface's own dipole and the other properties are unchecked.", "properties": {"barrier for holes": {"bar": "missed, with an error in a change of 0.63 eV, where 0.5 was allowed and predicting no change gives 1.03", "least_change_taken_as_resolved": "0.65 eV"}}, "failed": {"barrier for electrons": "an error in a change of 1.63 eV, against a bar of 0.50 and 1.60 for predicting no change"}}, "known_limit": "Against 12 measured cases on GaN and SiC, ten of this method's conduction edges were within about 0.8 eV, as often high as low. MgO's was about 3 eV too low, and that of an oxide of Al and Ti 1.5 eV too high. So a change in the barrier for electrons between insulators was no better than predicting none.", "caveats": ["By our own rule, a cell is partly crystallised if its cations' strongest Bragg peak is over half a perfect crystal's. Glassy ones have 0.15 to 0.4 of it, and some lie between.", "The hybrid's gaps of these glasses can miss those of real films by about 2 eV either way. Silica's is 9.9 eV against a measured 8.9 (Afanas'ev and Stesmans, 2000), and MgO's barriers on GaN are 2.3 eV for holes and 0.1 for electrons, against a measured 1.2 and 2.8 (Supardan and colleagues, 2019)."], "against_photoemission": "This very pair wasn't compared. In the check's SiO₂ on GaN, the barrier for holes is within 0.1 eV of the median of 2 series of measurements (whose values span 1.2 eV). Nitrogen moves the valence edge, and this design may miss by another amount.", "quench_ps": 13.8, "partly_crystallised": false, "strongest_bragg_peak_of_the_cations": 0.3, "barriers_ev": {"electrons": 2.664, "holes": 0.756}, "r2scan_gap_at_one_k_point_ev": 0.425, "largest_force_left_ev_angstrom": 0.131, "structure_from_learned_potential": {"lattice_angstrom": [[9.567, 5.524, 0.0], [-9.567, 5.524, 0.0], [0.0, 0.0, 47.196]], "sites_fractional": [["Ga", 0.007, 0.5053, 0.5903], ["Ga", 0.1776, 0.8507, 0.5999], ["Ga", 0.9923, 0.9911, 0.5978], ["Ga", 0.1726, 0.3403, 0.5995], ["Ga", 0.332, 0.67, 0.5939], ["Ga", 0.3372, 0.1749, 0.5935], ["Ga", 0.5099, 0.5069, 0.5915], ["Ga", 0.6675, 0.8328, 0.5909], ["Ga", 0.5097, 0.0029, 0.5954], ["Ga", 0.6663, 0.3339, 0.5923], ["Ga", 0.842, 0.668, 0.5961], ["Ga", 0.8366, 0.1669, 0.5956], ["N", 0.1672, 0.6783, 0.5815], ["N", 0.3429, 0.0073, 0.5824], ["N", 0.1609, 0.1661, 0.584], ["N", 0.3363, 0.5021, 0.5817], ["N", 0.4985, 0.833, 0.5799], ["N", 0.506, 0.3388, 0.5785], ["N", 0.6814, 0.6745, 0.5787], ["N", 0.8353, 0.0017, 0.5806], ["N", 0.6728, 0.171, 0.5808], ["N", 0.836, 0.4989, 0.581], ["N", 0.0094, 0.8366, 0.5822], ["N", 0.0042, 0.3361, 0.5817], ["Ga", 0.1674, 0.6702, 0.5395], ["Ga", 0.3343, 0.0002, 0.5404], ["Ga", 0.1644, 0.1663, 0.5412], ["Ga", 0.3326, 0.4993, 0.54], ["Ga", 0.4995, 0.8334, 0.539], ["Ga", 0.5005, 0.3337, 0.5382], ["Ga", 0.6693, 0.6679, 0.5385], ["Ga", 0.8347, 0.0005, 0.5395], ["Ga", 0.6675, 0.1668, 0.5395], ["Ga", 0.8329, 0.5004, 0.539], ["Ga", 0.002, 0.8342, 0.5408], ["Ga", 0.0006, 0.3324, 0.5397], ["N", 0.0, 0.5, 0.5259], ["N", 0.1667, 0.8333, 0.5259], ["N", 0.0, 0.0, 0.5259], ["N", 0.1667, 0.3333, 0.5259], ["N", 0.3333, 0.6667, 0.5259], ["N", 0.3333, 0.1667, 0.5259], ["N", 0.5, 0.5, 0.5259], ["N", 0.6667, 0.8333, 0.5259], ["N", 0.5, 0.0, 0.5259], ["N", 0.6667, 0.3333, 0.5259], ["N", 0.8333, 0.6667, 0.5259], ["N", 0.8333, 0.1667, 0.5259], ["Ga", 0.0, 0.5, 0.4844], ["Ga", 0.1667, 0.8333, 0.4844], ["Ga", 0.0, 0.0, 0.4844], ["Ga", 0.1667, 0.3333, 0.4844], ["Ga", 0.3333, 0.6667, 0.4844], ["Ga", 0.3333, 0.1667, 0.4844], ["Ga", 0.5, 0.5, 0.4844], ["Ga", 0.6667, 0.8333, 0.4844], ["Ga", 0.5, 0.0, 0.4844], ["Ga", 0.6667, 0.3333, 0.4844], ["Ga", 0.8333, 0.6667, 0.4844], ["Ga", 0.8333, 0.1667, 0.4844], ["N", 0.1667, 0.6667, 0.4709], ["N", 0.3333, 1.0, 0.4709], ["N", 0.1667, 0.1667, 0.4709], ["N", 0.3333, 0.5, 0.4709], ["N", 0.5, 0.8333, 0.4709], ["N", 0.5, 0.3333, 0.4709], ["N", 0.6667, 0.6667, 0.4709], ["N", 0.8333, 1.0, 0.4709], ["N", 0.6667, 0.1667, 0.4709], ["N", 0.8333, 0.5, 0.4709], ["N", 0.0, 0.8333, 0.4709], ["N", 1.0, 0.3333, 0.4709], ["Ga", 0.1667, 0.6667, 0.4294], ["Ga", 0.3333, 1.0, 0.4294], ["Ga", 0.1667, 0.1667, 0.4294], ["Ga", 0.3333, 0.5, 0.4294], ["Ga", 0.5, 0.8333, 0.4294], ["Ga", 0.5, 0.3333, 0.4294], ["Ga", 0.6667, 0.6667, 0.4294], ["Ga", 0.8333, 1.0, 0.4294], ["Ga", 0.6667, 0.1667, 0.4294], ["Ga", 0.8333, 0.5, 0.4294], ["Ga", 0.0, 0.8333, 0.4294], ["Ga", 1.0, 0.3333, 0.4294], ["N", 0.0, 0.5, 0.4158], ["N", 0.1667, 0.8333, 0.4158], ["N", 0.0, 0.0, 0.4158], ["N", 0.1667, 0.3333, 0.4158], ["N", 0.3333, 0.6667, 0.4158], ["N", 0.3333, 0.1667, 0.4158], ["N", 0.5, 0.5, 0.4158], ["N", 0.6667, 0.8333, 0.4158], ["N", 0.5, 0.0, 0.4158], ["N", 0.6667, 0.3333, 0.4158], ["N", 0.8333, 0.6667, 0.4158], ["N", 0.8333, 0.1667, 0.4158], ["Ga", 0.0, 0.5, 0.3744], ["Ga", 0.1667, 0.8333, 0.3744], ["Ga", 0.0, 0.0, 0.3744], ["Ga", 0.1667, 0.3333, 0.3744], ["Ga", 0.3333, 0.6667, 0.3744], ["Ga", 0.3333, 0.1667, 0.3744], ["Ga", 0.5, 0.5, 0.3744], ["Ga", 0.6667, 0.8333, 0.3744], ["Ga", 0.5, 0.0, 0.3744], ["Ga", 0.6667, 0.3333, 0.3744], ["Ga", 0.8333, 0.6667, 0.3744], ["Ga", 0.8333, 0.1667, 0.3744], ["N", 0.1667, 0.6667, 0.3608], ["N", 0.3333, 1.0, 0.3608], ["N", 0.1667, 0.1667, 0.3608], ["N", 0.3333, 0.5, 0.3608], ["N", 0.5, 0.8333, 0.3608], ["N", 0.5, 0.3333, 0.3608], ["N", 0.6667, 0.6667, 0.3608], ["N", 0.8333, 1.0, 0.3608], ["N", 0.6667, 0.1667, 0.3608], ["N", 0.8333, 0.5, 0.3608], ["N", 0.0, 0.8333, 0.3608], ["N", 1.0, 0.3333, 0.3608], ["H", 0.3333, 1.0, 0.3392], ["H", 0.1667, 0.1667, 0.3392], ["H", 0.3333, 0.5, 0.3392], ["H", 0.5, 0.8333, 0.3392], ["H", 0.6667, 0.6667, 0.3392], ["H", 0.6667, 0.1667, 0.3392], ["H", 0.8333, 0.5, 0.3392], ["H", 0.0, 0.8333, 0.3392], ["H", 1.0, 0.3333, 0.3392], ["Ga", 0.0047, 0.4892, 0.9995], ["Ga", 0.1628, 0.842, 0.0014], ["Ga", 0.993, 0.0101, 0.9971], ["Ga", 0.1535, 0.3455, 0.9979], ["Ga", 0.3269, 0.6667, 0.0027], ["Ga", 0.3284, 0.1699, 0.9989], ["Ga", 0.4991, 0.5089, 0.0007], ["Ga", 0.6655, 0.8395, 0.0024], ["Ga", 0.4919, 0.0001, 0.0036], ["Ga", 0.6657, 0.3316, 0.0058], ["Ga", 0.8388, 0.6693, 0.999], ["Ga", 0.8229, 0.1665, 0.9982], ["N", 0.1617, 0.6743, 0.0132], ["N", 0.3261, 0.0042, 0.0146], ["N", 0.1631, 0.1762, 0.0107], ["N", 0.3304, 0.5009, 0.0143], ["N", 0.495, 0.8321, 0.0155], ["N", 0.4986, 0.3384, 0.0117], ["N", 0.6724, 0.6713, 0.013], ["N", 0.8296, 0.0027, 0.0138], ["N", 0.6573, 0.1652, 0.0162], ["N", 0.8365, 0.4993, 0.0121], ["N", 0.997, 0.843, 0.0124], ["N", 0.9832, 0.32, 0.0166], ["Ga", 0.1657, 0.6676, 0.0551], ["Ga", 0.3321, 0.0005, 0.0556], ["Ga", 0.165, 0.1683, 0.0534], ["Ga", 0.3319, 0.499, 0.0552], ["Ga", 0.4996, 0.8328, 0.0561], ["Ga", 0.4984, 0.3335, 0.0551], ["Ga", 0.6681, 0.6677, 0.0549], ["Ga", 0.8341, 0.0018, 0.0548], ["Ga", 0.6674, 0.1659, 0.0565], ["Ga", 0.8357, 0.5009, 0.055], ["Ga", 0.9994, 0.8356, 0.0545], ["Ga", 0.9981, 0.331, 0.0559], ["N", 0.0, 0.5, 0.0686], ["N", 0.1667, 0.8333, 0.0686], ["N", 0.0, 0.0, 0.0686], ["N", 0.1667, 0.3333, 0.0686], ["N", 0.3333, 0.6667, 0.0686], ["N", 0.3333, 0.1667, 0.0686], ["N", 0.5, 0.5, 0.0686], ["N", 0.6667, 0.8333, 0.0686], ["N", 0.5, 0.0, 0.0686], ["N", 0.6667, 0.3333, 0.0686], ["N", 0.8333, 0.6667, 0.0686], ["N", 0.8333, 0.1667, 0.0686], ["Ga", 0.0, 0.5, 0.1101], ["Ga", 0.1667, 0.8333, 0.1101], ["Ga", 0.0, 0.0, 0.1101], ["Ga", 0.1667, 0.3333, 0.1101], ["Ga", 0.3333, 0.6667, 0.1101], ["Ga", 0.3333, 0.1667, 0.1101], ["Ga", 0.5, 0.5, 0.1101], ["Ga", 0.6667, 0.8333, 0.1101], ["Ga", 0.5, 0.0, 0.1101], ["Ga", 0.6667, 0.3333, 0.1101], ["Ga", 0.8333, 0.6667, 0.1101], ["Ga", 0.8333, 0.1667, 0.1101], ["N", 0.1667, 0.6667, 0.1236], ["N", 0.3333, 1.0, 0.1236], ["N", 0.1667, 0.1667, 0.1236], ["N", 0.3333, 0.5, 0.1236], ["N", 0.5, 0.8333, 0.1236], ["N", 0.5, 0.3333, 0.1236], ["N", 0.6667, 0.6667, 0.1236], ["N", 0.8333, 1.0, 0.1236], ["N", 0.6667, 0.1667, 0.1236], ["N", 0.8333, 0.5, 0.1236], ["N", 0.0, 0.8333, 0.1236], ["N", 1.0, 0.3333, 0.1236], ["Ga", 0.1667, 0.6667, 0.1651], ["Ga", 0.3333, 1.0, 0.1651], ["Ga", 0.1667, 0.1667, 0.1651], ["Ga", 0.3333, 0.5, 0.1651], ["Ga", 0.5, 0.8333, 0.1651], ["Ga", 0.5, 0.3333, 0.1651], ["Ga", 0.6667, 0.6667, 0.1651], ["Ga", 0.8333, 1.0, 0.1651], ["Ga", 0.6667, 0.1667, 0.1651], ["Ga", 0.8333, 0.5, 0.1651], ["Ga", 0.0, 0.8333, 0.1651], ["Ga", 1.0, 0.3333, 0.1651], ["N", 0.0, 0.5, 0.1786], ["N", 0.1667, 0.8333, 0.1786], ["N", 0.0, 0.0, 0.1786], ["N", 0.1667, 0.3333, 0.1786], ["N", 0.3333, 0.6667, 0.1786], ["N", 0.3333, 0.1667, 0.1786], ["N", 0.5, 0.5, 0.1786], ["N", 0.6667, 0.8333, 0.1786], ["N", 0.5, 0.0, 0.1786], ["N", 0.6667, 0.3333, 0.1786], ["N", 0.8333, 0.6667, 0.1786], ["N", 0.8333, 0.1667, 0.1786], ["Ga", 0.0, 0.5, 0.2201], ["Ga", 0.1667, 0.8333, 0.2201], ["Ga", 0.0, 0.0, 0.2201], ["Ga", 0.1667, 0.3333, 0.2201], ["Ga", 0.3333, 0.6667, 0.2201], ["Ga", 0.3333, 0.1667, 0.2201], ["Ga", 0.5, 0.5, 0.2201], ["Ga", 0.6667, 0.8333, 0.2201], ["Ga", 0.5, 0.0, 0.2201], ["Ga", 0.6667, 0.3333, 0.2201], ["Ga", 0.8333, 0.6667, 0.2201], ["Ga", 0.8333, 0.1667, 0.2201], ["N", 0.1667, 0.6667, 0.2337], ["N", 0.3333, 1.0, 0.2337], ["N", 0.1667, 0.1667, 0.2337], ["N", 0.3333, 0.5, 0.2337], ["N", 0.5, 0.8333, 0.2337], ["N", 0.5, 0.3333, 0.2337], ["N", 0.6667, 0.6667, 0.2337], ["N", 0.8333, 1.0, 0.2337], ["N", 0.6667, 0.1667, 0.2337], ["N", 0.8333, 0.5, 0.2337], ["N", 0.0, 0.8333, 0.2337], ["N", 1.0, 0.3333, 0.2337], ["H", 0.3333, 1.0, 0.2553], ["H", 0.1667, 0.1667, 0.2553], ["H", 0.3333, 0.5, 0.2553], ["H", 0.5, 0.8333, 0.2553], ["H", 0.6667, 0.6667, 0.2553], ["H", 0.6667, 0.1667, 0.2553], ["H", 0.8333, 0.5, 0.2553], ["H", 0.0, 0.8333, 0.2553], ["H", 1.0, 0.3333, 0.2553], ["O", 0.1084, 0.6472, 0.9398], ["Si", 0.4063, 0.3846, 0.7012], ["O", 0.6423, 0.891, 0.8674], ["O", 0.7574, 0.4772, 0.6813], ["O", 0.6519, 0.1785, 0.7703], ["N", 0.5833, 0.9802, 0.9154], ["Si", 0.2887, 0.0599, 0.7895], ["Si", 0.1939, 0.5697, 0.9467], ["Si", 0.3265, 0.596, 0.7165], ["N", 0.9464, 0.4374, 0.6547], ["Si", 0.0286, 0.4619, 0.6888], ["Si", 0.979, 0.649, 0.8786], ["Si", 0.045, 0.2132, 0.8637], ["O", 0.5767, 0.5586, 0.6271], ["O", 0.9714, 0.7205, 0.9083], ["Si", 0.1152, 0.3731, 0.7605], ["Si", 0.3898, 0.5692, 0.8988], ["Si", 0.0366, 0.4797, 0.8478], ["O", 0.5535, 0.3516, 0.7814], ["Si", 0.6148, 0.6171, 0.7359], ["Si", 0.0434, 0.5369, 0.747], ["Si", 0.6851, 0.9958, 0.6476], ["Si", 0.0636, 0.9421, 0.7053], ["O", 0.0069, 0.0523, 0.7031], ["N", 0.9899, 0.2866, 0.6883], ["O", 0.5632, 0.0122, 0.6322], ["Si", 0.2033, 0.3467, 0.916], ["O", 0.4372, 0.6113, 0.662], ["N", 0.4148, 0.4335, 0.8158], ["O", 0.3329, 0.1436, 0.9609], ["O", 0.3464, 0.8016, 0.8852], ["O", 0.3582, 0.4021, 0.9007], ["N", 0.2045, 0.5369, 0.7444], ["N", 0.7081, 0.5637, 0.8154], ["O", 0.6805, 0.7861, 0.7288], ["O", 0.239, 0.8166, 0.736], ["O", 0.3098, 0.1051, 0.7567], ["Si", 0.7796, 0.4659, 0.7149], ["O", 0.4557, 0.1405, 0.6643], ["Si", 0.0515, 0.1091, 0.9315], ["O", 0.1192, 0.767, 0.8612], ["O", 0.0297, 0.6535, 0.7655], ["O", 0.138, 0.0365, 0.9192], ["O", 0.7815, 0.7765, 0.8532], ["Si", 0.5617, 0.4934, 0.7939], ["Si", 0.8854, 0.7804, 0.6544], ["O", 0.1998, 0.5927, 0.8434], ["Si", 0.8027, 0.9157, 0.8674], ["Si", 0.8112, 0.498, 0.8265], ["O", 0.9843, 0.8189, 0.6825], ["O", 0.3696, 0.8555, 0.8317], ["O", 0.6593, 0.0664, 0.8301], ["Si", 0.8188, 0.4834, 0.6505], ["O", 0.5089, 0.5638, 0.9633], ["O", 0.159, 0.3403, 0.7911], ["Si", 0.0177, 0.7237, 0.9412], ["O", 0.9688, 0.5257, 0.8223], ["O", 0.283, 0.6649, 0.631], ["O", 0.4829, 0.9905, 0.9653], ["O", 0.3761, 0.2584, 0.628], ["N", 0.8241, 0.5666, 0.8609], ["Si", 0.4859, 0.0195, 0.8341], ["Si", 0.5919, 0.6772, 0.6483], ["O", 0.9337, 0.9137, 0.6338], ["O", 0.1769, 0.8942, 0.7872], ["O", 0.5539, 0.5014, 0.8638], ["N", 0.1518, 0.3789, 0.6384], ["N", 0.21, 0.3062, 0.8482], ["Si", 0.3932, 0.4509, 0.8512], ["O", 0.007, 0.5154, 0.88], ["N", 0.7184, 0.5516, 0.7323], ["O", 0.8866, 0.6625, 0.9617], ["Si", 0.6423, 0.1444, 0.7361], ["Si", 0.2519, 0.0223, 0.9387], ["O", 0.356, 0.6873, 0.9605], ["O", 0.5648, 0.5979, 0.7702], ["O", 0.1732, 0.2624, 0.9458], ["Si", 0.9766, 0.291, 0.6513], ["O", 0.9356, 0.0509, 0.854], ["Si", 0.5087, 0.6972, 0.9508], ["N", 0.8451, 0.1438, 0.6358], ["Si", 0.7046, 0.6094, 0.8502], ["Si", 0.3707, 0.881, 0.7141], ["O", 0.9778, 0.391, 0.7663], ["Si", 0.3077, 0.9902, 0.6664], ["Si", 0.3652, 0.1216, 0.7239], ["O", 0.6293, 0.8514, 0.9623], ["O", 0.4425, 0.2877, 0.7212], ["Si", 0.2457, 0.298, 0.8121], ["N", 0.4732, 0.0508, 0.7247], ["O", 0.2209, 0.9316, 0.6373], ["O", 0.486, 0.0611, 0.8675], ["O", 0.7274, 0.7233, 0.6681], ["N", 0.5272, 0.7045, 0.9149], ["N", 0.4453, 0.5359, 0.7186], ["N", 0.9476, 0.2923, 0.8473], ["Si", 0.6288, 0.0275, 0.9506], ["O", 0.1448, 0.8732, 0.9569], ["O", 0.3493, 0.0025, 0.9163], ["Si", 0.6569, 0.9017, 0.713], ["O", 0.3915, 0.5868, 0.865], ["O", 0.7159, 0.2958, 0.7216], ["O", 0.8041, 0.916, 0.9029], ["O", 0.4944, 0.3979, 0.673], ["N", 0.9624, 0.5173, 0.7155], ["O", 0.6442, 0.8319, 0.631], ["Si", 0.4968, 0.2904, 0.6502], ["Si", 0.4423, 0.9647, 0.8964], ["N", 0.8777, 0.6434, 0.635], ["N", 0.2359, 0.5149, 0.917], ["Si", 0.5916, 0.2396, 0.7934], ["O", 0.6968, 0.0316, 0.7349], ["N", 0.1122, 0.4564, 0.9721], ["N", 0.444, 0.1017, 0.8084], ["N", 0.0566, 0.2134, 0.9001], ["O", 0.3367, 0.8715, 0.6807], ["N", 0.7208, 0.3192, 0.8203], ["N", 0.2127, 0.5583, 0.6874], ["O", 0.0396, 0.8786, 0.7378], ["O", 0.2228, 0.1449, 0.8051], ["O", 0.4377, 0.7769, 0.7193], ["Si", 0.0791, 0.2206, 0.7054], ["Si", 0.258, 0.752, 0.8551], ["O", 0.6621, 0.3561, 0.6345], ["Si", 0.1193, 0.8162, 0.7563], ["N", 0.7765, 0.158, 0.9608], ["Si", 0.7874, 0.2226, 0.832], ["Si", 0.2701, 0.5489, 0.6532], ["O", 0.9617, 0.0182, 0.9581], ["O", 0.2402, 0.2999, 0.6945], ["Si", 0.6347, 0.871, 0.9021], ["N", 0.2397, 0.0284, 0.6982], ["N", 0.6703, 0.9514, 0.681], ["O", 0.0882, 0.2473, 0.7398]]}, "structure_after_r2scan": {"lattice_angstrom": [[9.567, 5.524, 0.0], [-9.567, 5.524, 0.0], [0.0, 0.0, 47.196]], "sites_fractional": [["Ga", 0.0057, 0.5024, 0.5908], ["Ga", 0.1764, 0.8464, 0.5996], ["Ga", 0.99, 0.9856, 0.5978], ["Ga", 0.1704, 0.3361, 0.5993], ["Ga", 0.3307, 0.666, 0.594], ["Ga", 0.3353, 0.1709, 0.5931], ["Ga", 0.5082, 0.5034, 0.5915], ["Ga", 0.666, 0.8288, 0.591], ["Ga", 0.5081, 0.999, 0.5953], ["Ga", 0.6642, 0.3304, 0.5925], ["Ga", 0.8406, 0.6632, 0.5963], ["Ga", 0.8348, 0.1626, 0.5957], ["N", 0.1666, 0.6747, 0.5815], ["N", 0.3418, 0.0041, 0.5822], ["N", 0.1591, 0.1619, 0.5838], ["N", 0.3347, 0.4984, 0.5816], ["N", 0.4974, 0.8293, 0.5799], ["N", 0.5048, 0.336, 0.5785], ["N", 0.6801, 0.671, 0.5788], ["N", 0.8338, 0.9977, 0.5806], ["N", 0.6714, 0.168, 0.5809], ["N", 0.8344, 0.4948, 0.5809], ["N", 0.0077, 0.832, 0.5821], ["N", 0.0024, 0.333, 0.5818], ["Ga", 0.1672, 0.6698, 0.5397], ["Ga", 0.3342, 0.9997, 0.5405], ["Ga", 0.164, 0.1658, 0.5412], ["Ga", 0.3325, 0.4991, 0.5401], ["Ga", 0.4993, 0.833, 0.5391], ["Ga", 0.5006, 0.3336, 0.5383], ["Ga", 0.6694, 0.6678, 0.5386], ["Ga", 0.8346, 0.0001, 0.5397], ["Ga", 0.6674, 0.1665, 0.5397], ["Ga", 0.8328, 0.5, 0.5392], ["Ga", 0.0017, 0.8336, 0.5408], ["Ga", 0.0004, 0.3322, 0.54], ["N", 0.0, 0.5, 0.5259], ["N", 0.1667, 0.8333, 0.5259], ["N", 0.0, 0.0, 0.5259], ["N", 0.1667, 0.3333, 0.5259], ["N", 0.3333, 0.6667, 0.5259], ["N", 0.3333, 0.1667, 0.5259], ["N", 0.5, 0.5, 0.5259], ["N", 0.6667, 0.8333, 0.5259], ["N", 0.5, 0.0, 0.5259], ["N", 0.6667, 0.3333, 0.5259], ["N", 0.8333, 0.6667, 0.5259], ["N", 0.8333, 0.1667, 0.5259], ["Ga", 0.0, 0.5, 0.4844], ["Ga", 0.1667, 0.8333, 0.4844], ["Ga", 0.0, 0.0, 0.4844], ["Ga", 0.1667, 0.3333, 0.4844], ["Ga", 0.3333, 0.6667, 0.4844], ["Ga", 0.3333, 0.1667, 0.4844], ["Ga", 0.5, 0.5, 0.4844], ["Ga", 0.6667, 0.8333, 0.4844], ["Ga", 0.5, 0.0, 0.4844], ["Ga", 0.6667, 0.3333, 0.4844], ["Ga", 0.8333, 0.6667, 0.4844], ["Ga", 0.8333, 0.1667, 0.4844], ["N", 0.1667, 0.6667, 0.4709], ["N", 0.3333, 1.0, 0.4709], ["N", 0.1667, 0.1667, 0.4709], ["N", 0.3333, 0.5, 0.4709], ["N", 0.5, 0.8333, 0.4709], ["N", 0.5, 0.3333, 0.4709], ["N", 0.6667, 0.6667, 0.4709], ["N", 0.8333, 1.0, 0.4709], ["N", 0.6667, 0.1667, 0.4709], ["N", 0.8333, 0.5, 0.4709], ["N", 0.0, 0.8333, 0.4709], ["N", 1.0, 0.3333, 0.4709], ["Ga", 0.1667, 0.6667, 0.4294], ["Ga", 0.3333, 1.0, 0.4294], ["Ga", 0.1667, 0.1667, 0.4294], ["Ga", 0.3333, 0.5, 0.4294], ["Ga", 0.5, 0.8333, 0.4294], ["Ga", 0.5, 0.3333, 0.4294], ["Ga", 0.6667, 0.6667, 0.4294], ["Ga", 0.8333, 1.0, 0.4294], ["Ga", 0.6667, 0.1667, 0.4294], ["Ga", 0.8333, 0.5, 0.4294], ["Ga", 0.0, 0.8333, 0.4294], ["Ga", 1.0, 0.3333, 0.4294], ["N", 0.0, 0.5, 0.4158], ["N", 0.1667, 0.8333, 0.4158], ["N", 0.0, 0.0, 0.4158], ["N", 0.1667, 0.3333, 0.4158], ["N", 0.3333, 0.6667, 0.4158], ["N", 0.3333, 0.1667, 0.4158], ["N", 0.5, 0.5, 0.4158], ["N", 0.6667, 0.8333, 0.4158], ["N", 0.5, 0.0, 0.4158], ["N", 0.6667, 0.3333, 0.4158], ["N", 0.8333, 0.6667, 0.4158], ["N", 0.8333, 0.1667, 0.4158], ["Ga", 0.0, 0.5, 0.3744], ["Ga", 0.1667, 0.8333, 0.3744], ["Ga", 0.0, 0.0, 0.3744], ["Ga", 0.1667, 0.3333, 0.3744], ["Ga", 0.3333, 0.6667, 0.3744], ["Ga", 0.3333, 0.1667, 0.3744], ["Ga", 0.5, 0.5, 0.3744], ["Ga", 0.6667, 0.8333, 0.3744], ["Ga", 0.5, 0.0, 0.3744], ["Ga", 0.6667, 0.3333, 0.3744], ["Ga", 0.8333, 0.6667, 0.3744], ["Ga", 0.8333, 0.1667, 0.3744], ["N", 0.1667, 0.6667, 0.3608], ["N", 0.3333, 1.0, 0.3608], ["N", 0.1667, 0.1667, 0.3608], ["N", 0.3333, 0.5, 0.3608], ["N", 0.5, 0.8333, 0.3608], ["N", 0.5, 0.3333, 0.3608], ["N", 0.6667, 0.6667, 0.3608], ["N", 0.8333, 1.0, 0.3608], ["N", 0.6667, 0.1667, 0.3608], ["N", 0.8333, 0.5, 0.3608], ["N", 0.0, 0.8333, 0.3608], ["N", 1.0, 0.3333, 0.3608], ["H", 0.3333, 1.0, 0.3392], ["H", 0.1667, 0.1667, 0.3392], ["H", 0.3333, 0.5, 0.3392], ["H", 0.5, 0.8333, 0.3392], ["H", 0.6667, 0.6667, 0.3392], ["H", 0.6667, 0.1667, 0.3392], ["H", 0.8333, 0.5, 0.3392], ["H", 0.0, 0.8333, 0.3392], ["H", 1.0, 0.3333, 0.3392], ["Ga", 0.0071, 0.4873, 0.9991], ["Ga", 0.164, 0.8403, 0.0004], ["Ga", 0.9948, 0.0088, 0.997], ["Ga", 0.1553, 0.3438, 0.9975], ["Ga", 0.3301, 0.6671, 0.0021], ["Ga", 0.3297, 0.1675, 0.9985], ["Ga", 0.5001, 0.5073, 0.0005], ["Ga", 0.6674, 0.8384, 0.002], ["Ga", 0.4933, 0.9991, 0.0028], ["Ga", 0.6672, 0.3314, 0.0052], ["Ga", 0.841, 0.6684, 0.9985], ["Ga", 0.824, 0.1647, 0.9973], ["N", 0.164, 0.6729, 0.0128], ["N", 0.3273, 0.0022, 0.0143], ["N", 0.1651, 0.175, 0.0106], ["N", 0.3319, 0.501, 0.0141], ["N", 0.4975, 0.8318, 0.0152], ["N", 0.4993, 0.3369, 0.0116], ["N", 0.6742, 0.6704, 0.0127], ["N", 0.8314, 0.0016, 0.0136], ["N", 0.6586, 0.1646, 0.0156], ["N", 0.8386, 0.4988, 0.012], ["N", 0.9989, 0.8417, 0.0122], ["N", 0.9847, 0.3183, 0.0163], ["Ga", 0.1661, 0.6677, 0.0548], ["Ga", 0.3323, 0.0001, 0.0554], ["Ga", 0.1653, 0.1683, 0.0533], ["Ga", 0.3319, 0.499, 0.0551], ["Ga", 0.4997, 0.8329, 0.0559], ["Ga", 0.4985, 0.3333, 0.055], ["Ga", 0.6684, 0.6678, 0.0547], ["Ga", 0.8342, 0.0017, 0.0546], ["Ga", 0.6674, 0.1658, 0.0561], ["Ga", 0.8358, 0.5009, 0.0548], ["Ga", 0.9997, 0.8356, 0.0543], ["Ga", 0.9979, 0.3306, 0.0556], ["N", 0.0, 0.5, 0.0686], ["N", 0.1667, 0.8333, 0.0686], ["N", 0.0, 0.0, 0.0686], ["N", 0.1667, 0.3333, 0.0686], ["N", 0.3333, 0.6667, 0.0686], ["N", 0.3333, 0.1667, 0.0686], ["N", 0.5, 0.5, 0.0686], ["N", 0.6667, 0.8333, 0.0686], ["N", 0.5, 0.0, 0.0686], ["N", 0.6667, 0.3333, 0.0686], ["N", 0.8333, 0.6667, 0.0686], ["N", 0.8333, 0.1667, 0.0686], ["Ga", 0.0, 0.5, 0.1101], ["Ga", 0.1667, 0.8333, 0.1101], ["Ga", 0.0, 0.0, 0.1101], ["Ga", 0.1667, 0.3333, 0.1101], ["Ga", 0.3333, 0.6667, 0.1101], ["Ga", 0.3333, 0.1667, 0.1101], ["Ga", 0.5, 0.5, 0.1101], ["Ga", 0.6667, 0.8333, 0.1101], ["Ga", 0.5, 0.0, 0.1101], ["Ga", 0.6667, 0.3333, 0.1101], ["Ga", 0.8333, 0.6667, 0.1101], ["Ga", 0.8333, 0.1667, 0.1101], ["N", 0.1667, 0.6667, 0.1236], ["N", 0.3333, 1.0, 0.1236], ["N", 0.1667, 0.1667, 0.1236], ["N", 0.3333, 0.5, 0.1236], ["N", 0.5, 0.8333, 0.1236], ["N", 0.5, 0.3333, 0.1236], ["N", 0.6667, 0.6667, 0.1236], ["N", 0.8333, 1.0, 0.1236], ["N", 0.6667, 0.1667, 0.1236], ["N", 0.8333, 0.5, 0.1236], ["N", 0.0, 0.8333, 0.1236], ["N", 1.0, 0.3333, 0.1236], ["Ga", 0.1667, 0.6667, 0.1651], ["Ga", 0.3333, 1.0, 0.1651], ["Ga", 0.1667, 0.1667, 0.1651], ["Ga", 0.3333, 0.5, 0.1651], ["Ga", 0.5, 0.8333, 0.1651], ["Ga", 0.5, 0.3333, 0.1651], ["Ga", 0.6667, 0.6667, 0.1651], ["Ga", 0.8333, 1.0, 0.1651], ["Ga", 0.6667, 0.1667, 0.1651], ["Ga", 0.8333, 0.5, 0.1651], ["Ga", 0.0, 0.8333, 0.1651], ["Ga", 1.0, 0.3333, 0.1651], ["N", 0.0, 0.5, 0.1786], ["N", 0.1667, 0.8333, 0.1786], ["N", 0.0, 0.0, 0.1786], ["N", 0.1667, 0.3333, 0.1786], ["N", 0.3333, 0.6667, 0.1786], ["N", 0.3333, 0.1667, 0.1786], ["N", 0.5, 0.5, 0.1786], ["N", 0.6667, 0.8333, 0.1786], ["N", 0.5, 0.0, 0.1786], ["N", 0.6667, 0.3333, 0.1786], ["N", 0.8333, 0.6667, 0.1786], ["N", 0.8333, 0.1667, 0.1786], ["Ga", 0.0, 0.5, 0.2201], ["Ga", 0.1667, 0.8333, 0.2201], ["Ga", 0.0, 0.0, 0.2201], ["Ga", 0.1667, 0.3333, 0.2201], ["Ga", 0.3333, 0.6667, 0.2201], ["Ga", 0.3333, 0.1667, 0.2201], ["Ga", 0.5, 0.5, 0.2201], ["Ga", 0.6667, 0.8333, 0.2201], ["Ga", 0.5, 0.0, 0.2201], ["Ga", 0.6667, 0.3333, 0.2201], ["Ga", 0.8333, 0.6667, 0.2201], ["Ga", 0.8333, 0.1667, 0.2201], ["N", 0.1667, 0.6667, 0.2337], ["N", 0.3333, 1.0, 0.2337], ["N", 0.1667, 0.1667, 0.2337], ["N", 0.3333, 0.5, 0.2337], ["N", 0.5, 0.8333, 0.2337], ["N", 0.5, 0.3333, 0.2337], ["N", 0.6667, 0.6667, 0.2337], ["N", 0.8333, 1.0, 0.2337], ["N", 0.6667, 0.1667, 0.2337], ["N", 0.8333, 0.5, 0.2337], ["N", 0.0, 0.8333, 0.2337], ["N", 1.0, 0.3333, 0.2337], ["H", 0.3333, 1.0, 0.2553], ["H", 0.1667, 0.1667, 0.2553], ["H", 0.3333, 0.5, 0.2553], ["H", 0.5, 0.8333, 0.2553], ["H", 0.6667, 0.6667, 0.2553], ["H", 0.6667, 0.1667, 0.2553], ["H", 0.8333, 0.5, 0.2553], ["H", 0.0, 0.8333, 0.2553], ["H", 1.0, 0.3333, 0.2553], ["O", 0.1091, 0.6393, 0.9387], ["Si", 0.4009, 0.3701, 0.7014], ["O", 0.6483, 0.8813, 0.8669], ["O", 0.7536, 0.4659, 0.6816], ["O", 0.6513, 0.1672, 0.77], ["N", 0.5866, 0.9728, 0.9147], ["Si", 0.2873, 0.0473, 0.7897], ["Si", 0.1956, 0.5634, 0.9459], ["Si", 0.3224, 0.5825, 0.7169], ["N", 0.9424, 0.4256, 0.6552], ["Si", 0.0252, 0.4488, 0.6895], ["Si", 0.9824, 0.6387, 0.8781], ["Si", 0.0494, 0.2053, 0.8637], ["O", 0.5727, 0.5524, 0.627], ["O", 0.9753, 0.7139, 0.9075], ["Si", 0.1123, 0.3594, 0.761], ["Si", 0.3954, 0.5642, 0.8982], ["Si", 0.0371, 0.4669, 0.8475], ["O", 0.5515, 0.339, 0.7813], ["Si", 0.6109, 0.6029, 0.7358], ["Si", 0.0395, 0.5223, 0.7477], ["Si", 0.6809, 0.9868, 0.6479], ["Si", 0.0602, 0.9282, 0.7057], ["O", 0.0029, 0.0379, 0.7033], ["N", 0.9867, 0.2734, 0.6884], ["O", 0.5606, 0.0039, 0.6319], ["Si", 0.2096, 0.3425, 0.9158], ["O", 0.4345, 0.604, 0.6622], ["N", 0.4168, 0.4237, 0.8155], ["O", 0.3373, 0.1363, 0.9608], ["O", 0.3503, 0.7898, 0.885], ["O", 0.3635, 0.397, 0.9003], ["N", 0.2002, 0.5221, 0.7446], ["N", 0.7111, 0.5535, 0.8148], ["O", 0.6768, 0.7709, 0.7277], ["O", 0.234, 0.8003, 0.736], ["O", 0.3071, 0.094, 0.7571], ["Si", 0.7746, 0.4507, 0.7152], ["O", 0.4526, 0.1287, 0.6645], ["Si", 0.0589, 0.1062, 0.9315], ["O", 0.1242, 0.7549, 0.8608], ["O", 0.0253, 0.6388, 0.766], ["O", 0.1426, 0.03, 0.9194], ["O", 0.7893, 0.7685, 0.8531], ["Si", 0.5636, 0.4831, 0.7935], ["Si", 0.8825, 0.7705, 0.6545], ["O", 0.2012, 0.578, 0.8433], ["Si", 0.8096, 0.907, 0.8674], ["Si", 0.8128, 0.4865, 0.8261], ["O", 0.9821, 0.8073, 0.6824], ["O", 0.3741, 0.8402, 0.8312], ["O", 0.659, 0.0547, 0.8294], ["Si", 0.8164, 0.4738, 0.6511], ["O", 0.51, 0.5588, 0.9631], ["O", 0.1587, 0.3269, 0.7913], ["Si", 0.0198, 0.7169, 0.9405], ["O", 0.9704, 0.5138, 0.822], ["O", 0.2766, 0.6511, 0.6308], ["O", 0.4838, 0.9835, 0.9647], ["O", 0.3757, 0.2474, 0.628], ["N", 0.8286, 0.5582, 0.8602], ["Si", 0.4864, 0.0057, 0.8335], ["Si", 0.5892, 0.6706, 0.6486], ["O", 0.9304, 0.9028, 0.6334], ["O", 0.1751, 0.8817, 0.7873], ["O", 0.5581, 0.4937, 0.8631], ["N", 0.1483, 0.369, 0.6383], ["N", 0.2141, 0.2989, 0.8483], ["Si", 0.397, 0.4432, 0.8508], ["O", 0.0079, 0.5038, 0.8798], ["N", 0.7126, 0.5351, 0.7329], ["O", 0.8896, 0.6595, 0.9612], ["Si", 0.6386, 0.1298, 0.736], ["Si", 0.2564, 0.0146, 0.9385], ["O", 0.3575, 0.6821, 0.96], ["O", 0.5624, 0.5873, 0.7702], ["O", 0.182, 0.2595, 0.9458], ["Si", 0.9735, 0.28, 0.6517], ["O", 0.943, 0.0421, 0.8543], ["Si", 0.5105, 0.6918, 0.9502], ["N", 0.8418, 0.1344, 0.6357], ["Si", 0.7094, 0.6012, 0.8497], ["Si", 0.3662, 0.8677, 0.7143], ["O", 0.9745, 0.3763, 0.7669], ["Si", 0.305, 0.9777, 0.6668], ["Si", 0.3615, 0.1078, 0.7243], ["O", 0.6308, 0.8469, 0.9618], ["O", 0.4384, 0.2735, 0.7211], ["Si", 0.2481, 0.2876, 0.8122], ["N", 0.469, 0.0371, 0.7249], ["O", 0.2201, 0.9212, 0.6374], ["O", 0.4843, 0.0479, 0.8669], ["O", 0.725, 0.7141, 0.668], ["N", 0.5325, 0.6987, 0.9145], ["N", 0.4404, 0.5216, 0.7187], ["N", 0.9501, 0.2808, 0.8468], ["Si", 0.63, 0.0181, 0.9502], ["O", 0.1492, 0.8655, 0.9568], ["O", 0.3501, 0.9916, 0.9158], ["Si", 0.6477, 0.885, 0.7129], ["O", 0.3989, 0.5821, 0.8645], ["O", 0.7118, 0.2794, 0.7207], ["O", 0.8091, 0.9099, 0.9029], ["O", 0.4895, 0.3861, 0.673], ["N", 0.9579, 0.5026, 0.7161], ["O", 0.6414, 0.824, 0.6308], ["Si", 0.4938, 0.2787, 0.6506], ["Si", 0.4433, 0.9539, 0.8958], ["N", 0.8742, 0.6331, 0.635], ["N", 0.2416, 0.5102, 0.9166], ["Si", 0.5908, 0.2276, 0.7931], ["O", 0.691, 0.0151, 0.7351], ["N", 0.1115, 0.4503, 0.9714], ["N", 0.4436, 0.0877, 0.808], ["N", 0.0632, 0.2076, 0.9004], ["O", 0.3342, 0.8589, 0.6808], ["N", 0.7227, 0.308, 0.8195], ["N", 0.2093, 0.5458, 0.6877], ["O", 0.0359, 0.8632, 0.738], ["O", 0.224, 0.1337, 0.8058], ["O", 0.4354, 0.7645, 0.7193], ["Si", 0.0743, 0.2063, 0.7059], ["Si", 0.262, 0.7382, 0.8547], ["O", 0.6593, 0.347, 0.6347], ["Si", 0.1158, 0.8013, 0.7566], ["N", 0.7786, 0.1507, 0.9598], ["Si", 0.7882, 0.2109, 0.8316], ["Si", 0.2666, 0.5381, 0.6536], ["O", 0.967, 0.0158, 0.958], ["O", 0.2349, 0.2845, 0.6946], ["Si", 0.6403, 0.8648, 0.9015], ["N", 0.2361, 0.0133, 0.6986], ["N", 0.6625, 0.9379, 0.681], ["O", 0.0834, 0.2333, 0.7402]]}, "definitions": "The barrier for holes is the channel's valence edge less the insulator's, and that for electrons is the insulator's conduction edge less the channel's. By our own rule, the glass's valence edge passes over one filled level for every 20 anions, which in oxides usually puts it 0.2 to 0.7 eV under the highest, and with nitrogen can put it further. Its conduction edge passes over up to as many empty levels that are spread over fewer than ten atoms.", "run_times": ["r²SCAN and HSE06 on the channel's crystal (4 atoms): 11 s on 16 vCPUs (Intel Xeon).", "melt, quench and vibrations of the glass with PET-MAD, 6 runs (118 atoms): 2,823 to 2,901 s each on 4 vCPUs (AMD EPYC).", "r²SCAN relaxation of the glass in the DFT code, 6 runs (118 atoms): 81 to 374 s each on 16 vCPUs (AMD EPYC, Intel Xeon).", "levels of the glass in the DFT code, once with HSE06 and twice with dielectric-dependent PBE0, 6 runs (118 atoms): 159 to 203 s each on 16 vCPUs (AMD EPYC).", "melt and quench of the insulator on the channel with PET-MAD, 10 runs (302 atoms): 615 to 4,286 s each on 16 vCPUs (AMD EPYC, Intel Xeon).", "r²SCAN relaxation of the stack in the DFT code, 10 runs (392 atoms): 285 to 813 s each on 16 vCPUs (AMD EPYC, Intel Xeon)."]}